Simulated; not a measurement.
{"series": "Wet etching by H₂O₂, as an oxidant, with 3 further water molecules: Si–SiH₃, with H or F on the centre", "what_changes": "the number of F groups on the centre", "about": "These values are gathered from the members' own records, and the series may have further members that aren't given here. A pair of members is compared in the methods that have both. The methods disagree on it if two put it in opposite orders, each by more than any stated margin, and it's otherwise too close to tell if one is within that margin. Signs are counted likewise. A percentage is null where the mean size is within the margin. Agreement between methods doesn't show that they're right.", "quantities": [{"quantity": "the free-energy barrier at 25 °C, in kJ/mol, as the largest rise from the separate reactants, their complex or an intermediate", "methods_and_checks": ["Each cluster is a free molecule, whose name gives the bond that breaks after a dash, or as atoms 1 and 2 of its SMILES, and one step's rate isn't a film's etch rate. The functionals' values are def2-TZVPD single points by PySCF 2.15.1, in SMD water unless another continuum is named, on B3LYP-D4's structures, which a learned potential proposed, and with B3LYP-D4's vibrations. Any CCSD(T) is Psi4 1.11's DLPNO, with MP2's correction to the basis limit and ωB97M-V's solvation. The separate reactants are the cluster alone, and the etchant with its waters, each at 1 mol/L but for water, which is pure. Every method's barrier is along the path whose top is the lowest found by ωB97M-V, though it may start from a minimum beside that path, and every method's highest free energy is on that same path, which needn't be the lowest by the other methods. These calculations missed their check against measurements. ωB97M-V's barriers are 13 kJ/mol (17%) off on average for molecules in water, and order 49 of 53 clearly different pairs rightly, but its differences are about as far off as the measured ones are large. Against films' etch rates it's 27 kJ/mol (30%) off for Si, Ge and their compounds, and 44 (54%) too low for metals' oxides. It orders only 24 of 35 clear pairs of films rightly, and wrongly makes nitride faster than silica in dilute HF, and Ge slower than Si in H₂O₂.", "In our oxidations by peroxides, ωB97M-V is on average 14 kJ/mol (about 12% of the barrier) above CCSD(T) at 100 highest saddles whose O–O is over 1.7 Å, by up to 49, but on average level with it at 292 shorter ones. So a barrier with a long O–O is probably too high, and its choice between two mechanisms with unlike O–O lengths is unreliable.", "The products' complex is the lowest oxidised form that was found, which may lie further steps beyond the last saddle."], "members": [{"member": "SiH₃–SiH₃", "note": "Oxidation in several steps.", "ωB97M-V": 137.9, "PBE0-D3(BJ)": 122.2, "r²SCAN-D4": 89.6, "LC-ωPBE-D3(BJ)": 157.5, "CCSD(T)": 143.1, "ωB97M-V in C-PCM": 144.6}, {"member": "SiHF₂–SiH₃", "note": "Oxidation in several steps.", "ωB97M-V": 61.0, "PBE0-D3(BJ)": 47.9, "r²SCAN-D4": 23.6, "LC-ωPBE-D3(BJ)": 76.2, "CCSD(T)": 64.9, "ωB97M-V in C-PCM": 70.4}, {"member": "SiF₃–SiH₃", "note": "Oxidation in several steps.", "ωB97M-V": 63.0, "PBE0-D3(BJ)": 47.7, "r²SCAN-D4": 27.5, "LC-ωPBE-D3(BJ)": 80.8, "CCSD(T)": 65.4, "ωB97M-V in C-PCM": 73.1}], "agreement": {"margin": 4.0, "all methods": {"on_each_member's_sign": {"agree": 3, "disagree": 0}, "on_each_pair's_order": {"agree": 2, "disagree": 0, "too_close_to_tell": 1}}, "PBE0-D3(BJ) against ωB97M-V": {"on_each_member's_sign": {"agree": 3, "disagree": 0}, "on_each_pair's_order": {"agree": 2, "disagree": 0, "too_close_to_tell": 1}, "mean_difference": -14.7, "mean_absolute_difference_as_percent_of_the_mean_size": 16.8, "mean_absolute_difference_in_changes_between_members_as_percent_of_their_mean_size": 3.4}, "r²SCAN-D4 against ωB97M-V": {"on_each_member's_sign": {"agree": 3, "disagree": 0}, "on_each_pair's_order": {"agree": 2, "disagree": 0, "too_close_to_tell": 1}, "mean_difference": -40.4, "mean_absolute_difference_as_percent_of_the_mean_size": 46.3, "mean_absolute_difference_in_changes_between_members_as_percent_of_their_mean_size": 16.6}, "LC-ωPBE-D3(BJ) against ωB97M-V": {"on_each_member's_sign": {"agree": 3, "disagree": 0}, "on_each_pair's_order": {"agree": 2, "disagree": 0, "too_close_to_tell": 1}, "mean_difference": 17.5, "mean_absolute_difference_as_percent_of_the_mean_size": 20.1, "mean_absolute_difference_in_changes_between_members_as_percent_of_their_mean_size": 5.7}, "CCSD(T) against ωB97M-V": {"on_each_member's_sign": {"agree": 3, "disagree": 0}, "on_each_pair's_order": {"agree": 2, "disagree": 0, "too_close_to_tell": 1}, "mean_difference": 3.83, "mean_absolute_difference_as_percent_of_the_mean_size": 4.4, "mean_absolute_difference_in_changes_between_members_as_percent_of_their_mean_size": 3.6}, "ωB97M-V in C-PCM against ωB97M-V": {"on_each_member's_sign": {"agree": 3, "disagree": 0}, "on_each_pair's_order": {"agree": 2, "disagree": 0, "too_close_to_tell": 1}, "mean_difference": 8.73, "mean_absolute_difference_as_percent_of_the_mean_size": 10.0, "mean_absolute_difference_in_changes_between_members_as_percent_of_their_mean_size": 4.4}}}, {"quantity": "the path's highest free energy above the separate reactants at 25 °C, in kJ/mol", "methods_and_checks": ["Each cluster is a free molecule, whose name gives the bond that breaks after a dash, or as atoms 1 and 2 of its SMILES, and one step's rate isn't a film's etch rate. The functionals' values are def2-TZVPD single points by PySCF 2.15.1, in SMD water unless another continuum is named, on B3LYP-D4's structures, which a learned potential proposed, and with B3LYP-D4's vibrations. Any CCSD(T) is Psi4 1.11's DLPNO, with MP2's correction to the basis limit and ωB97M-V's solvation. The separate reactants are the cluster alone, and the etchant with its waters, each at 1 mol/L but for water, which is pure. Every method's barrier is along the path whose top is the lowest found by ωB97M-V, though it may start from a minimum beside that path, and every method's highest free energy is on that same path, which needn't be the lowest by the other methods. These calculations missed their check against measurements. ωB97M-V's barriers are 13 kJ/mol (17%) off on average for molecules in water, and order 49 of 53 clearly different pairs rightly, but its differences are about as far off as the measured ones are large. Against films' etch rates it's 27 kJ/mol (30%) off for Si, Ge and their compounds, and 44 (54%) too low for metals' oxides. It orders only 24 of 35 clear pairs of films rightly, and wrongly makes nitride faster than silica in dilute HF, and Ge slower than Si in H₂O₂.", "In our oxidations by peroxides, ωB97M-V is on average 14 kJ/mol (about 12% of the barrier) above CCSD(T) at 100 highest saddles whose O–O is over 1.7 Å, by up to 49, but on average level with it at 292 shorter ones. So a barrier with a long O–O is probably too high, and its choice between two mechanisms with unlike O–O lengths is unreliable.", "The products' complex is the lowest oxidised form that was found, which may lie further steps beyond the last saddle."], "members": [{"member": "SiH₃–SiH₃", "ωB97M-V": 137.9, "PBE0-D3(BJ)": 122.2, "r²SCAN-D4": 89.6, "LC-ωPBE-D3(BJ)": 157.5, "CCSD(T)": 143.1, "ωB97M-V in C-PCM": 144.6}, {"member": "SiHF₂–SiH₃", "ωB97M-V": 61.0, "PBE0-D3(BJ)": 47.9, "r²SCAN-D4": 23.6, "LC-ωPBE-D3(BJ)": 76.2, "CCSD(T)": 64.9, "ωB97M-V in C-PCM": 70.4}, {"member": "SiF₃–SiH₃", "ωB97M-V": 63.0, "PBE0-D3(BJ)": 47.7, "r²SCAN-D4": 27.5, "LC-ωPBE-D3(BJ)": 80.8, "CCSD(T)": 65.4, "ωB97M-V in C-PCM": 73.1}], "agreement": {"margin": 4.0, "all methods": {"on_each_member's_sign": {"agree": 3, "disagree": 0}, "on_each_pair's_order": {"agree": 2, "disagree": 0, "too_close_to_tell": 1}}, "PBE0-D3(BJ) against ωB97M-V": {"on_each_member's_sign": {"agree": 3, "disagree": 0}, "on_each_pair's_order": {"agree": 2, "disagree": 0, "too_close_to_tell": 1}, "mean_difference": -14.7, "mean_absolute_difference_as_percent_of_the_mean_size": 16.8, "mean_absolute_difference_in_changes_between_members_as_percent_of_their_mean_size": 3.4}, "r²SCAN-D4 against ωB97M-V": {"on_each_member's_sign": {"agree": 3, "disagree": 0}, "on_each_pair's_order": {"agree": 2, "disagree": 0, "too_close_to_tell": 1}, "mean_difference": -40.4, "mean_absolute_difference_as_percent_of_the_mean_size": 46.3, "mean_absolute_difference_in_changes_between_members_as_percent_of_their_mean_size": 16.6}, "LC-ωPBE-D3(BJ) against ωB97M-V": {"on_each_member's_sign": {"agree": 3, "disagree": 0}, "on_each_pair's_order": {"agree": 2, "disagree": 0, "too_close_to_tell": 1}, "mean_difference": 17.5, "mean_absolute_difference_as_percent_of_the_mean_size": 20.1, "mean_absolute_difference_in_changes_between_members_as_percent_of_their_mean_size": 5.7}, "CCSD(T) against ωB97M-V": {"on_each_member's_sign": {"agree": 3, "disagree": 0}, "on_each_pair's_order": {"agree": 2, "disagree": 0, "too_close_to_tell": 1}, "mean_difference": 3.83, "mean_absolute_difference_as_percent_of_the_mean_size": 4.4, "mean_absolute_difference_in_changes_between_members_as_percent_of_their_mean_size": 3.6}, "ωB97M-V in C-PCM against ωB97M-V": {"on_each_member's_sign": {"agree": 3, "disagree": 0}, "on_each_pair's_order": {"agree": 2, "disagree": 0, "too_close_to_tell": 1}, "mean_difference": 8.73, "mean_absolute_difference_as_percent_of_the_mean_size": 10.0, "mean_absolute_difference_in_changes_between_members_as_percent_of_their_mean_size": 4.4}}}, {"quantity": "the free energy of the whole reaction with the neutral reagent, between separate molecules with no explicit water at 25 °C, in kJ/mol", "methods_and_checks": ["Each cluster is a free molecule, whose name gives the bond that breaks after a dash, or as atoms 1 and 2 of its SMILES, and one step's rate isn't a film's etch rate. The functionals' values are def2-TZVPD single points by PySCF 2.15.1, in SMD water unless another continuum is named, on B3LYP-D4's structures, which a learned potential proposed, and with B3LYP-D4's vibrations. Any CCSD(T) is Psi4 1.11's DLPNO, with MP2's correction to the basis limit and ωB97M-V's solvation. The separate reactants are the cluster alone, and the etchant with its waters, each at 1 mol/L but for water, which is pure.", "Against eight measured equilibria, ωB97M-V's net reactions are 28 kJ/mol (109%) too favourable for the four in which HF replaces a borate's OH, and 6 (47%) off on average for the rest."], "members": [{"member": "SiH₃–SiH₃", "ωB97M-V": -502.7, "PBE0-D3(BJ)": -475.6, "r²SCAN-D4": -489.2, "LC-ωPBE-D3(BJ)": -490.9, "CCSD(T)": -512.1, "ωB97M-V in C-PCM": -504.9}, {"member": "SiH₂F–SiH₃", "ωB97M-V": -535.8, "PBE0-D3(BJ)": -509.3, "r²SCAN-D4": -524.1, "LC-ωPBE-D3(BJ)": -523.8, "CCSD(T)": -546.3, "ωB97M-V in C-PCM": -538.2}, {"member": "SiHF₂–SiH₃", "ωB97M-V": -552.1, "PBE0-D3(BJ)": -526.7, "r²SCAN-D4": -542.3, "LC-ωPBE-D3(BJ)": -540.4, "CCSD(T)": -564.0, "ωB97M-V in C-PCM": -554.6}, {"member": "SiF₃–SiH₃", "ωB97M-V": -533.8, "PBE0-D3(BJ)": -510.5, "r²SCAN-D4": -526.3, "LC-ωPBE-D3(BJ)": -523.2, "CCSD(T)": -548.0, "ωB97M-V in C-PCM": -536.7}], "agreement": {"margin": 4.0, "all methods": {"on_each_member's_sign": {"agree": 4, "disagree": 0}, "on_each_pair's_order": {"agree": 5, "disagree": 0, "too_close_to_tell": 1}}, "PBE0-D3(BJ) against ωB97M-V": {"on_each_member's_sign": {"agree": 4, "disagree": 0}, "on_each_pair's_order": {"agree": 5, "disagree": 0, "too_close_to_tell": 1}, "mean_difference": 25.6, "mean_absolute_difference_as_percent_of_the_mean_size": 4.8, "mean_absolute_difference_in_changes_between_members_as_percent_of_their_mean_size": 8.3}, "r²SCAN-D4 against ωB97M-V": {"on_each_member's_sign": {"agree": 4, "disagree": 0}, "on_each_pair's_order": {"agree": 5, "disagree": 0, "too_close_to_tell": 1}, "mean_difference": 10.6, "mean_absolute_difference_as_percent_of_the_mean_size": 2.0, "mean_absolute_difference_in_changes_between_members_as_percent_of_their_mean_size": 13.2}, "LC-ωPBE-D3(BJ) against ωB97M-V": {"on_each_member's_sign": {"agree": 4, "disagree": 0}, "on_each_pair's_order": {"agree": 5, "disagree": 0, "too_close_to_tell": 1}, "mean_difference": 11.5, "mean_absolute_difference_as_percent_of_the_mean_size": 2.2, "mean_absolute_difference_in_changes_between_members_as_percent_of_their_mean_size": 2.9}, "CCSD(T) against ωB97M-V": {"on_each_member's_sign": {"agree": 4, "disagree": 0}, "on_each_pair's_order": {"agree": 5, "disagree": 0, "too_close_to_tell": 1}, "mean_difference": -11.5, "mean_absolute_difference_as_percent_of_the_mean_size": 2.2, "mean_absolute_difference_in_changes_between_members_as_percent_of_their_mean_size": 10.5}, "ωB97M-V in C-PCM against ωB97M-V": {"on_each_member's_sign": {"agree": 4, "disagree": 0}, "on_each_pair's_order": {"agree": 5, "disagree": 0, "too_close_to_tell": 1}, "mean_difference": -2.5, "mean_absolute_difference_as_percent_of_the_mean_size": 0.5, "mean_absolute_difference_in_changes_between_members_as_percent_of_their_mean_size": 1.5}}}]}